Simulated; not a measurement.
{"formula": "Y6Si2AsTe3", "space_group": "C2/m", "property": "Bader charges", "method": {"name": "r²SCAN+rVV10, with Bader's analysis of the density", "program": "our DFT code", "known_error": "In our tests on over 100 crystals, our DFT code's and VASP's mean charges of an element differed by 0.01 e in the median, and by about 0.3 e at most, in perchlorates, where our DFT code's match a calculation with all the electrons."}, "notes": ["A Bader charge is not an oxidation state: in a salt it's usually smaller, and in an alloy it also counts how the atoms share the space.", "Our own script averages the atoms' charges, and gives any maximum of the density on a bond between two like atoms of a non-metal or metalloid to those atoms.", "Electrons between the atoms, as in an electride, count as an atom's unless the density has a maximum there.", "The values leave out spin–orbit coupling."], "structure": {"cell": {"a": 18.622, "b": 4.207, "c": 8.562, "beta": 104.62}, "sites": [["Y", "4i", 0.1617, 0, 0.1035], ["Y", "4i", 0.1737, 0, 0.5662], ["Y", "4i", 0.4909, 0, 0.7637], ["Si", "4i", 0.3336, 0, 0.6676], ["As", "2a", 0, 0, 0], ["Te", "2c", 0, 0, 0.5], ["Te", "4i", 0.335, 0, 0.1661]], "relaxed_in": "r²SCAN+rVV10", "starting_structure": "a calculated one from the Alexandria database"}, "values": {"mean_charges_e": {"Y": 1.74, "Si": -2.14, "As": -1.92, "Te": -1.41}, "mean_basin_volumes_Å3": {"Y": 16.4, "Si": 35.3, "As": 34.5, "Te": 40.3}}, "ground_state": {"method": "r²SCAN+rVV10", "program": "our DFT code", "energy_above_hull_meV_per_atom": 0, "magnetic_order": "none"}, "run_times": {"this_property": ["Our DFT code, r²SCAN+rVV10 single point with Bader charges (12 atoms, 288 k-points): 23 s on 16 vCPUs (AMD EPYC)."]}}